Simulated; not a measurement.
{"series": "H₂ molecules in amorphous In₂O₃", "what_changes": "the site", "about": "These values are gathered from the members' own records, and the series may have further members that aren't given here. A pair of members is compared in the methods that have both. The methods disagree on it if two put it in opposite orders, each by more than any stated margin, and it's otherwise too close to tell if one is within that margin. Signs are counted likewise. A percentage is null where the mean size is within the margin. Agreement between methods doesn't show that they're right.", "quantities": [{"quantity": "the formation energy at charge 0, where H₂ stays whole, in eV", "methods_and_checks": ["Plane-wave PAW DFT, in periodic amorphous cells of about 72 metal atoms that a learned potential quenched and r²SCAN relaxed. r²SCAN found the structures, and the hybrids are single points there. DD-PBE0 has 1/ε∞ of exact exchange, and HISS is a double range-separated hybrid. \"HSE06, relaxed\" is no single point, but has each structure converged again in HSE06. At each charge DFT relaxed starting structures about the site, and for a full shell that stayed there a learned potential proposed more. The lowest form at the site was taken, which needn't be the lowest in the cell. Where hops were searched, it then settled, step by step, into any lower minimum that it reaches with its electrons kept, either over less than 0.2 eV or, if that minimum is no hop away, by a way no higher than its lowest hop. Values are for the settled form unless they say otherwise. Only intact H₂ was searched, and a split pair may lie lower. Its turning is treated as a harmonic vibration, which is crude in a wide void. A formation energy has the Fermi level at the conduction edge, counts O from ½O₂ and H from ½H₂ at rest, and has Kumagai and Oba's correction for a charge's images. A level (q/q′) is the Fermi level at which those charges tie. Levels are counted from the same method's conduction edge in the perfect cell, with its atoms at rest, so a negative one is in the gap and a positive one in the band. A site that has no such form, as one that traps nothing, has no value. From each method's conduction edge, 29 levels lay on average 0.57 eV higher in r²SCAN than in the RPA with G₀W₀'s edge, and 0.40 higher in HSE06 (19 and 14% of G₀W₀'s gap). DD-PBE0's and HISS's differed from the RPA's by 2 and 5% of it (root mean squares), though their gaps are 17% wider. In a larger sample r²SCAN's offset from the RPA was about 60% greater in Ga₂O₃ than in In-rich films, and HSE06's 35% (from seven and eight levels), so both probably understate a fall in levels with Ga. Shallow forms may ionise in a larger cell, and are commonest in films with little Ga. We found no measured energy of H₂ in such a film, so that is unchecked. In crystalline ZnO, r²SCAN's harmonic H–H stretch was 1.4% under the one that measured lines imply."], "members": [{"member": "cell 1, site 159", "r²SCAN": 0.12, "HSE06": 0.21, "DD-PBE0": 0.21, "HISS": 0.14, "HSE06, relaxed": 0.23}, {"member": "cell 2, site 115", "r²SCAN": 0.21, "HSE06": 0.34, "DD-PBE0": 0.33, "HISS": 0.29, "HSE06, relaxed": 0.33}, {"member": "cell 5, site 140", "r²SCAN": 0.23, "HSE06": 0.31, "DD-PBE0": 0.3, "HISS": 0.21, "HSE06, relaxed": 0.33}, {"member": "cell 6, site 127", "r²SCAN": 0.11, "HSE06": 0.19, "DD-PBE0": 0.19, "HISS": 0.11, "HSE06, relaxed": 0.19}, {"member": "cell 7, site 117", "r²SCAN": 0.11, "HSE06": 0.22, "DD-PBE0": 0.21, "HISS": 0.17, "HSE06, relaxed": 0.22}], "agreement": {"margin": 0.05, "all methods": {"on_each_member's_sign": {"agree": 5, "disagree": 0}, "on_each_pair's_order": {"agree": 5, "disagree": 0, "too_close_to_tell": 5}}, "HSE06 against r²SCAN": {"on_each_member's_sign": {"agree": 5, "disagree": 0}, "on_each_pair's_order": {"agree": 6, "disagree": 0, "too_close_to_tell": 4}, "mean_difference": 0.098, "mean_absolute_difference_as_percent_of_the_mean_size": 62.8, "mean_absolute_difference_in_changes_between_members_as_percent_of_their_mean_size": 38.2}, "DD-PBE0 against r²SCAN": {"on_each_member's_sign": {"agree": 5, "disagree": 0}, "on_each_pair's_order": {"agree": 6, "disagree": 0, "too_close_to_tell": 4}, "mean_difference": 0.092, "mean_absolute_difference_as_percent_of_the_mean_size": 59.0, "mean_absolute_difference_in_changes_between_members_as_percent_of_their_mean_size": 35.3}, "HISS against r²SCAN": {"on_each_member's_sign": {"agree": 5, "disagree": 0}, "on_each_pair's_order": {"agree": 5, "disagree": 0, "too_close_to_tell": 5}, "mean_difference": 0.028, "mean_absolute_difference_as_percent_of_the_mean_size": 23.1, "mean_absolute_difference_in_changes_between_members_as_percent_of_their_mean_size": 76.5}, "HSE06, relaxed against r²SCAN": {"on_each_member's_sign": {"agree": 5, "disagree": 0}, "on_each_pair's_order": {"agree": 6, "disagree": 0, "too_close_to_tell": 4}, "mean_difference": 0.104, "mean_absolute_difference_as_percent_of_the_mean_size": 66.7, "mean_absolute_difference_in_changes_between_members_as_percent_of_their_mean_size": 26.5}}}, {"quantity": "the barrier of the lowest hop found at charge 0 (H₂ moves to another place), in eV", "methods_and_checks": ["Plane-wave PAW DFT, in periodic amorphous cells of about 72 metal atoms that a learned potential quenched and r²SCAN relaxed. r²SCAN found the structures, and the hybrids are single points there. DD-PBE0 has 1/ε∞ of exact exchange, and HISS is a double range-separated hybrid. \"HSE06, relaxed\" is no single point, but has each structure converged again in HSE06. At each charge DFT relaxed starting structures about the site, and for a full shell that stayed there a learned potential proposed more. The lowest form at the site was taken, which needn't be the lowest in the cell. Where hops were searched, it then settled, step by step, into any lower minimum that it reaches with its electrons kept, either over less than 0.2 eV or, if that minimum is no hop away, by a way no higher than its lowest hop. Values are for the settled form unless they say otherwise. Only intact H₂ was searched, and a split pair may lie lower. Its turning is treated as a harmonic vibration, which is crude in a wide void. A hop moves an O or H by over 1.5 Å to another site, or changes what an H is bonded to. It keeps any trapped electrons at every minimum and saddle on its way, and in r²SCAN has a barrier back of at least 0.15 eV. Its barrier is r²SCAN's highest saddle over the start, with no zero-point energy or correction for images. Where it has several, those within 0.1 eV of that one were tested too, and some lower ones, as where its prefactor is large. Its rate adds the waiting time over any of them that lengthens the wait by a quarter or more in some method. An untested one may still be the slowest. A rate is along that one way, and counts no time in any minimum but the start. A hop's end may fall further. A single hop may be undone, so these aren't the activation energies of diffusion. A hop is a site's lowest of its sort in r²SCAN, even where the defect would sooner ionise. A site has no value where none of that sort was converged, and may have none where its search suggests a lower one, so those that have one needn't be typical. Nor has it one in a method in which the hop is shallow, with a filled level at its start or a counted saddle over the conduction edge or within 0.3 eV of it. Against the RPA at the same structures, 36 barriers of defects with H were on average 12% lower in r²SCAN, and 7 to 8% in HSE06 and DD-PBE0, while HISS's scattered by 12%. For 24 of bare vacancies, the root mean square difference was 5% in HSE06 and DD-PBE0, 10% in r²SCAN and 14% in HISS. Converged again in cells eight times as large, in r²SCAN at the lower cutoff, 61 barriers moved by 0.10 eV (root mean square; 12% of their mean), and most where the defect rearranges the film widely. Nine more had saddles whose filled level lay over r²SCAN's conduction edge or within 0.3 eV of it, and at least four of those ionised. Even with their electrons kept at the defect, the nine fell by 25% on average (17% in HSE06 at those structures), and two by over 75%. We found no measured barrier or rate that is known to be this defect's, so these values are unchecked. Models of films' anneals and transistors' drift that were built on like calculations have missed their tests against measurements."], "members": [{"member": "cell 1, site 159", "r²SCAN": 0.3, "HSE06": 0.27, "DD-PBE0": 0.27, "HISS": 0.27, "HSE06, relaxed": 0.27}, {"member": "cell 5, site 140", "r²SCAN": 0.83, "HSE06": 0.88, "DD-PBE0": 0.88, "HISS": 0.98, "HSE06, relaxed": 0.84}, {"member": "cell 6, site 127", "r²SCAN": 1.1, "HSE06": 1.05, "DD-PBE0": 1.05, "HISS": 1.01, "HSE06, relaxed": 1.06}, {"member": "cell 7, site 117", "r²SCAN": 0.53, "HSE06": 0.53, "DD-PBE0": 0.53, "HISS": 0.54, "HSE06, relaxed": 0.53}], "agreement": {"margin": 0.05, "all methods": {"on_each_member's_sign": {"agree": 4, "disagree": 0}, "on_each_pair's_order": {"agree": 5, "disagree": 0, "too_close_to_tell": 1}}, "HSE06 against r²SCAN": {"on_each_member's_sign": {"agree": 4, "disagree": 0}, "on_each_pair's_order": {"agree": 6, "disagree": 0}, "mean_difference": -0.0075, "mean_absolute_difference_as_percent_of_the_mean_size": 4.7, "mean_absolute_difference_in_changes_between_members_as_percent_of_their_mean_size": 12.2}, "DD-PBE0 against r²SCAN": {"on_each_member's_sign": {"agree": 4, "disagree": 0}, "on_each_pair's_order": {"agree": 6, "disagree": 0}, "mean_difference": -0.0075, "mean_absolute_difference_as_percent_of_the_mean_size": 4.7, "mean_absolute_difference_in_changes_between_members_as_percent_of_their_mean_size": 12.2}, "HISS against r²SCAN": {"on_each_member's_sign": {"agree": 4, "disagree": 0}, "on_each_pair's_order": {"agree": 5, "disagree": 0, "too_close_to_tell": 1}, "mean_difference": 0.01, "mean_absolute_difference_as_percent_of_the_mean_size": 10.1, "mean_absolute_difference_in_changes_between_members_as_percent_of_their_mean_size": 28.1}, "HSE06, relaxed against r²SCAN": {"on_each_member's_sign": {"agree": 4, "disagree": 0}, "on_each_pair's_order": {"agree": 6, "disagree": 0}, "mean_difference": -0.015, "mean_absolute_difference_as_percent_of_the_mean_size": 2.9, "mean_absolute_difference_in_changes_between_members_as_percent_of_their_mean_size": 6.7}}}, {"quantity": "the barrier of the lowest hop found at charge 0 (from H₂ to one H on metal and a hydroxyl), in eV", "methods_and_checks": ["Plane-wave PAW DFT, in periodic amorphous cells of about 72 metal atoms that a learned potential quenched and r²SCAN relaxed. r²SCAN found the structures, and the hybrids are single points there. DD-PBE0 has 1/ε∞ of exact exchange, and HISS is a double range-separated hybrid. \"HSE06, relaxed\" is no single point, but has each structure converged again in HSE06. At each charge DFT relaxed starting structures about the site, and for a full shell that stayed there a learned potential proposed more. The lowest form at the site was taken, which needn't be the lowest in the cell. Where hops were searched, it then settled, step by step, into any lower minimum that it reaches with its electrons kept, either over less than 0.2 eV or, if that minimum is no hop away, by a way no higher than its lowest hop. Values are for the settled form unless they say otherwise. Only intact H₂ was searched, and a split pair may lie lower. Its turning is treated as a harmonic vibration, which is crude in a wide void. A hop moves an O or H by over 1.5 Å to another site, or changes what an H is bonded to. It keeps any trapped electrons at every minimum and saddle on its way, and in r²SCAN has a barrier back of at least 0.15 eV. Its barrier is r²SCAN's highest saddle over the start, with no zero-point energy or correction for images. Where it has several, those within 0.1 eV of that one were tested too, and some lower ones, as where its prefactor is large. Its rate adds the waiting time over any of them that lengthens the wait by a quarter or more in some method. An untested one may still be the slowest. A rate is along that one way, and counts no time in any minimum but the start. A hop's end may fall further. A single hop may be undone, so these aren't the activation energies of diffusion. A hop is a site's lowest of its sort in r²SCAN, even where the defect would sooner ionise. A site has no value where none of that sort was converged, and may have none where its search suggests a lower one, so those that have one needn't be typical. Nor has it one in a method in which the hop is shallow, with a filled level at its start or a counted saddle over the conduction edge or within 0.3 eV of it. Against the RPA at the same structures, 36 barriers of defects with H were on average 12% lower in r²SCAN, and 7 to 8% in HSE06 and DD-PBE0, while HISS's scattered by 12%. For 24 of bare vacancies, the root mean square difference was 5% in HSE06 and DD-PBE0, 10% in r²SCAN and 14% in HISS. Converged again in cells eight times as large, in r²SCAN at the lower cutoff, 61 barriers moved by 0.10 eV (root mean square; 12% of their mean), and most where the defect rearranges the film widely. Nine more had saddles whose filled level lay over r²SCAN's conduction edge or within 0.3 eV of it, and at least four of those ionised. Even with their electrons kept at the defect, the nine fell by 25% on average (17% in HSE06 at those structures), and two by over 75%. We found no measured barrier or rate that is known to be this defect's, so these values are unchecked. Models of films' anneals and transistors' drift that were built on like calculations have missed their tests against measurements."], "members": [{"member": "cell 1, site 159", "r²SCAN": 0.4, "HSE06": 0.35, "DD-PBE0": 0.36, "HISS": 0.36, "HSE06, relaxed": 0.35}, {"member": "cell 2, site 115", "r²SCAN": 0.32, "HSE06": 0.37, "DD-PBE0": 0.37, "HISS": 0.51, "HSE06, relaxed": 0.37}, {"member": "cell 5, site 140", "r²SCAN": 0.35, "HSE06": 0.42, "DD-PBE0": 0.42, "HISS": 0.58, "HSE06, relaxed": 0.42}, {"member": "cell 6, site 127", "r²SCAN": 0.41, "HSE06": 0.41, "DD-PBE0": 0.41, "HISS": 0.5, "HSE06, relaxed": 0.42}, {"member": "cell 7, site 117", "r²SCAN": 0.33, "HSE06": 0.37, "DD-PBE0": 0.37, "HISS": 0.49, "HSE06, relaxed": 0.36}], "agreement": {"margin": 0.05, "all methods": {"on_each_member's_sign": {"agree": 5, "disagree": 0}, "on_each_pair's_order": {"agree": 0, "disagree": 3, "too_close_to_tell": 7}}, "HSE06 against r²SCAN": {"on_each_member's_sign": {"agree": 5, "disagree": 0}, "on_each_pair's_order": {"agree": 0, "disagree": 0, "too_close_to_tell": 10}, "mean_difference": 0.022, "mean_absolute_difference_as_percent_of_the_mean_size": 11.6, "mean_absolute_difference_in_changes_between_members_as_percent_of_their_mean_size": null}, "DD-PBE0 against r²SCAN": {"on_each_member's_sign": {"agree": 5, "disagree": 0}, "on_each_pair's_order": {"agree": 0, "disagree": 0, "too_close_to_tell": 10}, "mean_difference": 0.024, "mean_absolute_difference_as_percent_of_the_mean_size": 11.0, "mean_absolute_difference_in_changes_between_members_as_percent_of_their_mean_size": null}, "HISS against r²SCAN": {"on_each_member's_sign": {"agree": 5, "disagree": 0}, "on_each_pair's_order": {"agree": 0, "disagree": 3, "too_close_to_tell": 7}, "mean_difference": 0.126, "mean_absolute_difference_as_percent_of_the_mean_size": 39.2, "mean_absolute_difference_in_changes_between_members_as_percent_of_their_mean_size": null}, "HSE06, relaxed against r²SCAN": {"on_each_member's_sign": {"agree": 5, "disagree": 0}, "on_each_pair's_order": {"agree": 1, "disagree": 0, "too_close_to_tell": 9}, "mean_difference": 0.022, "mean_absolute_difference_as_percent_of_the_mean_size": 11.6, "mean_absolute_difference_in_changes_between_members_as_percent_of_their_mean_size": null}}}, {"quantity": "the formation energy at charge 0, where H₂ splits as it settles, in eV", "methods_and_checks": ["Plane-wave PAW DFT, in periodic amorphous cells of about 72 metal atoms that a learned potential quenched and r²SCAN relaxed. r²SCAN found the structures, and the hybrids are single points there. DD-PBE0 has 1/ε∞ of exact exchange, and HISS is a double range-separated hybrid. \"HSE06, relaxed\" is no single point, but has each structure converged again in HSE06. At each charge DFT relaxed starting structures about the site, and for a full shell that stayed there a learned potential proposed more. The lowest form at the site was taken, which needn't be the lowest in the cell. Where hops were searched, it then settled, step by step, into any lower minimum that it reaches with its electrons kept, either over less than 0.2 eV or, if that minimum is no hop away, by a way no higher than its lowest hop. Values are for the settled form unless they say otherwise. Only intact H₂ was searched, and a split pair may lie lower. Its turning is treated as a harmonic vibration, which is crude in a wide void. A formation energy has the Fermi level at the conduction edge, counts O from ½O₂ and H from ½H₂ at rest, and has Kumagai and Oba's correction for a charge's images. A level (q/q′) is the Fermi level at which those charges tie. Levels are counted from the same method's conduction edge in the perfect cell, with its atoms at rest, so a negative one is in the gap and a positive one in the band. A site that has no such form, as one that traps nothing, has no value. From each method's conduction edge, 29 levels lay on average 0.57 eV higher in r²SCAN than in the RPA with G₀W₀'s edge, and 0.40 higher in HSE06 (19 and 14% of G₀W₀'s gap). DD-PBE0's and HISS's differed from the RPA's by 2 and 5% of it (root mean squares), though their gaps are 17% wider. In a larger sample r²SCAN's offset from the RPA was about 60% greater in Ga₂O₃ than in In-rich films, and HSE06's 35% (from seven and eight levels), so both probably understate a fall in levels with Ga. Shallow forms may ionise in a larger cell, and are commonest in films with little Ga. We found no measured energy of H₂ in such a film, so that is unchecked. In crystalline ZnO, r²SCAN's harmonic H–H stretch was 1.4% under the one that measured lines imply."], "members": [{"member": "cell 3, site 151", "r²SCAN": 0.1, "HSE06": -0.06, "DD-PBE0": -0.06, "HISS": -0.31, "HSE06, relaxed": -0.05}, {"member": "cell 4, site 80", "r²SCAN": 0.03, "HSE06": -0.3, "DD-PBE0": -0.28, "HISS": -0.79, "HSE06, relaxed": -0.3}], "agreement": {"margin": 0.05, "all methods": {"on_each_member's_sign": {"agree": 0, "disagree": 1, "too_close_to_tell": 1}, "on_each_pair's_order": {"agree": 1, "disagree": 0}}, "HSE06 against r²SCAN": {"on_each_member's_sign": {"agree": 0, "disagree": 1, "too_close_to_tell": 1}, "on_each_pair's_order": {"agree": 1, "disagree": 0}, "mean_difference": -0.245, "mean_absolute_difference_as_percent_of_the_mean_size": 376.9, "mean_absolute_difference_in_changes_between_members_as_percent_of_their_mean_size": 242.9}, "DD-PBE0 against r²SCAN": {"on_each_member's_sign": {"agree": 0, "disagree": 1, "too_close_to_tell": 1}, "on_each_pair's_order": {"agree": 1, "disagree": 0}, "mean_difference": -0.235, "mean_absolute_difference_as_percent_of_the_mean_size": 361.5, "mean_absolute_difference_in_changes_between_members_as_percent_of_their_mean_size": 214.3}, "HISS against r²SCAN": {"on_each_member's_sign": {"agree": 0, "disagree": 1, "too_close_to_tell": 1}, "on_each_pair's_order": {"agree": 1, "disagree": 0}, "mean_difference": -0.615, "mean_absolute_difference_as_percent_of_the_mean_size": 946.2, "mean_absolute_difference_in_changes_between_members_as_percent_of_their_mean_size": 585.7}, "HSE06, relaxed against r²SCAN": {"on_each_member's_sign": {"agree": 0, "disagree": 0, "too_close_to_tell": 2}, "on_each_pair's_order": {"agree": 1, "disagree": 0}, "mean_difference": -0.24, "mean_absolute_difference_as_percent_of_the_mean_size": 369.2, "mean_absolute_difference_in_changes_between_members_as_percent_of_their_mean_size": 257.1}}}, {"quantity": "the barrier of the lowest hop found at charge 0 (from one H on metal and a hydroxyl to H₂), in eV", "methods_and_checks": ["Plane-wave PAW DFT, in periodic amorphous cells of about 72 metal atoms that a learned potential quenched and r²SCAN relaxed. r²SCAN found the structures, and the hybrids are single points there. DD-PBE0 has 1/ε∞ of exact exchange, and HISS is a double range-separated hybrid. \"HSE06, relaxed\" is no single point, but has each structure converged again in HSE06. At each charge DFT relaxed starting structures about the site, and for a full shell that stayed there a learned potential proposed more. The lowest form at the site was taken, which needn't be the lowest in the cell. Where hops were searched, it then settled, step by step, into any lower minimum that it reaches with its electrons kept, either over less than 0.2 eV or, if that minimum is no hop away, by a way no higher than its lowest hop. Values are for the settled form unless they say otherwise. Only intact H₂ was searched, and a split pair may lie lower. Its turning is treated as a harmonic vibration, which is crude in a wide void. A hop moves an O or H by over 1.5 Å to another site, or changes what an H is bonded to. It keeps any trapped electrons at every minimum and saddle on its way, and in r²SCAN has a barrier back of at least 0.15 eV. Its barrier is r²SCAN's highest saddle over the start, with no zero-point energy or correction for images. Where it has several, those within 0.1 eV of that one were tested too, and some lower ones, as where its prefactor is large. Its rate adds the waiting time over any of them that lengthens the wait by a quarter or more in some method. An untested one may still be the slowest. A rate is along that one way, and counts no time in any minimum but the start. A hop's end may fall further. A single hop may be undone, so these aren't the activation energies of diffusion. A hop is a site's lowest of its sort in r²SCAN, even where the defect would sooner ionise. A site has no value where none of that sort was converged, and may have none where its search suggests a lower one, so those that have one needn't be typical. Nor has it one in a method in which the hop is shallow, with a filled level at its start or a counted saddle over the conduction edge or within 0.3 eV of it. Against the RPA at the same structures, 36 barriers of defects with H were on average 12% lower in r²SCAN, and 7 to 8% in HSE06 and DD-PBE0, while HISS's scattered by 12%. For 24 of bare vacancies, the root mean square difference was 5% in HSE06 and DD-PBE0, 10% in r²SCAN and 14% in HISS. Converged again in cells eight times as large, in r²SCAN at the lower cutoff, 61 barriers moved by 0.10 eV (root mean square; 12% of their mean), and most where the defect rearranges the film widely. Nine more had saddles whose filled level lay over r²SCAN's conduction edge or within 0.3 eV of it, and at least four of those ionised. Even with their electrons kept at the defect, the nine fell by 25% on average (17% in HSE06 at those structures), and two by over 75%. We found no measured barrier or rate that is known to be this defect's, so these values are unchecked. Models of films' anneals and transistors' drift that were built on like calculations have missed their tests against measurements."], "members": [{"member": "cell 3, site 151", "r²SCAN": 1.17, "HSE06": 1.39, "DD-PBE0": 1.39, "HISS": 1.57, "HSE06, relaxed": 1.39}, {"member": "cell 4, site 80", "r²SCAN": 0.44, "HSE06": 0.85, "DD-PBE0": 0.84, "HISS": 1.28, "HSE06, relaxed": 0.85}], "agreement": {"margin": 0.05, "all methods": {"on_each_member's_sign": {"agree": 2, "disagree": 0}, "on_each_pair's_order": {"agree": 1, "disagree": 0}}, "HSE06 against r²SCAN": {"on_each_member's_sign": {"agree": 2, "disagree": 0}, "on_each_pair's_order": {"agree": 1, "disagree": 0}, "mean_difference": 0.315, "mean_absolute_difference_as_percent_of_the_mean_size": 39.1, "mean_absolute_difference_in_changes_between_members_as_percent_of_their_mean_size": 26.0}, "DD-PBE0 against r²SCAN": {"on_each_member's_sign": {"agree": 2, "disagree": 0}, "on_each_pair's_order": {"agree": 1, "disagree": 0}, "mean_difference": 0.31, "mean_absolute_difference_as_percent_of_the_mean_size": 38.5, "mean_absolute_difference_in_changes_between_members_as_percent_of_their_mean_size": 24.7}, "HISS against r²SCAN": {"on_each_member's_sign": {"agree": 2, "disagree": 0}, "on_each_pair's_order": {"agree": 1, "disagree": 0}, "mean_difference": 0.62, "mean_absolute_difference_as_percent_of_the_mean_size": 77.0, "mean_absolute_difference_in_changes_between_members_as_percent_of_their_mean_size": 60.3}, "HSE06, relaxed against r²SCAN": {"on_each_member's_sign": {"agree": 2, "disagree": 0}, "on_each_pair's_order": {"agree": 1, "disagree": 0}, "mean_difference": 0.315, "mean_absolute_difference_as_percent_of_the_mean_size": 39.1, "mean_absolute_difference_in_changes_between_members_as_percent_of_their_mean_size": 26.0}}}]}